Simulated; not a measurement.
{"formula": "CeNi5In", "space_group": "P6_3/mmc", "property": "Bader charges", "method": {"name": "r²SCAN, with Bader's analysis of the density", "program": "our DFT code", "known_error": "In our tests on over 100 crystals, our DFT code's and VASP's mean charges of an element differed by 0.01 e in the median, and by about 0.3 e at most, in perchlorates, where our DFT code's match a calculation with all the electrons."}, "notes": ["Sites are numbered by element in the order of the structure's list, and are given only where an element's atoms differ by 0.05 e or more.", "A Bader charge is not an oxidation state: in a salt it's usually smaller, and in an alloy it also counts how the atoms share the space.", "Our own script averages the atoms' charges, and gives any maximum of the density on a bond between two like atoms of a non-metal or metalloid to those atoms.", "Electrons between the atoms, as in an electride, count as an atom's unless the density has a maximum there.", "The remaining notes are on the crystal's structure and ground state.", "r²SCAN leaves the 4f electron of trivalent Ce at the Fermi level, which can make an insulator a metal. A partly filled 4f shell has several states in r²SCAN, and a calculation can end in one that is up to 0.1 eV per atom above the lowest."], "caution": "The crystal's structure or ground state is in some doubt; see the notes after the results.", "structure": {"cell": {"a": 4.846, "c": 19.646}, "sites": [["Ce", "2a", 0, 0, 0], ["Ce", "2c", "1/3", "2/3", 0.25], ["Ni", "2b", 0, 0, 0.25], ["Ni", "2d", "1/3", "2/3", 0.75], ["Ni", "4f", "1/3", "2/3", 0.5471], ["Ni", "12k", 0.166, 0.332, 0.648], ["In", "4f", "1/3", "2/3", 0.0856]], "relaxed_in": "r²SCAN", "starting_structure": "a calculated one from the Open Quantum Materials Database"}, "values": {"mean_charges_e": {"Ce": 1.42, "Ni": -0.34, "In": 0.26}, "charges_of_unlike_sites_e": {"Ni1": -0.28, "Ni2": -0.26, "Ni3": -0.47, "Ni4": -0.31}, "mean_basin_volumes_Å3": {"Ce": 18.3, "Ni": 12.9, "In": 17.3}}, "ground_state": {"method": "r²SCAN", "program": "our DFT code", "energy_above_hull_meV_per_atom": 0, "magnetic_order": "ferrimagnetic", "kind_of_order_is_decided_in_this_method": false}, "notes_on_the_results": {"notes": ["The remaining notes are on the crystal's structure and ground state.", "The magnetic order is undecided, since the lowest states are too close to rank with confidence. DFT often gives a metal weak moments that the real one lacks, so this one's may not be real."]}, "run_times": {"this_property": ["Our DFT code, r²SCAN single point with Bader charges (28 atoms, 300 k-points, spin-polarised): 2.1 min on 16 vCPUs (AMD EPYC)."]}}